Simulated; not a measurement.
{"material": "ScIr₂ on Si(111)", "family": "metallic compounds on silicon and germanium", "design": {"semiconductor": "Si", "face": "(111)", "contact": "ScIr2"}, "name": "ScIr₂ on Si(111)", "semiconductor": "Si", "semiconductor_face": "(111)", "contact": "ScIr2", "contact_structure": "relaxed from COD 2310175", "contact_space_group": "Fd-3m", "spin": "none, so any magnetic order is left out", "terminating_element": null, "segregated_element": null, "method": "Periodic cells of alternating semiconductor and contact, each with two interfaces and its own orientation of the contact, which takes the strain. The learned potential PET-MAD chose each cell's endings and arrangement. Our DFT code then relaxed all but the semiconductor's middle in r²SCAN (PAW, 480 eV). A barrier joins r²SCAN's Fermi level to the bulk's HSE06 band edges through the electrostatic potential in that middle, with spin–orbit coupling in the valence edge. It and the interface energy are means of the cell's two interfaces. The interface energy is against the bulk semiconductor and the strained contact, whose strain energy is the learned potential's, at the chemical potentials given, which are in the middle of any range that is left free, and against the pure element for any added atoms. That with no reservoir has each cell at the potentials that favour it least, of those that the two crystals allow. A relaxation has settled once its forces are under 0.12 eV/Å and the next step promises under 0.03 eV, or once they are under 0.35 eV/Å and two steps have gained under 0.03 eV.", "check_against_measurements": {"summary": "This method failed its comparison with measurements on such contacts. Against published barriers of 12 compound contacts on Si and Ge, half of them sputtered nitrides and most with one reading, it was 0.30 eV off (root mean square). The difference between two contacts was 0.36 eV off, which is worse than the 0.26 eV of predicting none, and had the right sign in only 7 of 18 pairs that differ by 0.2 eV or more. Three of the nitrides, including the worst miss, had an amorphous layer at the interface, which the calculation lacks, but it fails without them too. SiGe and interface energies are unchecked. So these values are this method's, and aren't known to be a real contact's.", "properties": {}}, "notes": ["every interface is clean and at 0 K; the search lets the outer 3 to 4 Å of each crystal mix, which for a reactive metal can take up most or all of the contact, as that may be only 11 Å thick", "the search is short and can miss the lowest arrangement, and the barriers have no image lowering or band bending", "the k-mesh is shifted to leave out the zone's centre, so states at a band's very edge aren't sampled; a negative barrier means that the Fermi level lies in the band, and its size is rough", "VASP supplied the band edges' small steps from the k-mesh to the true extrema, and the spin–orbit shift"], "caution": "Some of these results are doubtful; see the notes after them.", "electron_barrier_eV": 0.64, "hole_barrier_eV": 0.48, "hse06_band_gap_eV": 1.12, "interface_energy_J_per_m2": -0.02, "interface_energy_with_no_reservoir_J_per_m2": 0.37, "values_are": "means over the cells", "cells_without_a_result": 0, "barrier_standard_error_eV": 0.2, "barrier_standard_error_is": "from the difference between a cell's two interfaces", "chemical_potentials_against_the_elements_eV": {"Si": 0.0, "Sc": -1.24, "Ir": -0.62}, "cells": [{"contact_face": "(111)", "contact_strains_percent": [-2.2, -2.2], "area_angstrom2": 89.7, "formula": "Ir52Sc25Si98", "electron_barrier_eV": 0.7, "hole_barrier_eV": 0.42, "interface_energy_J_per_m2": -0.19, "depth_of_the_deepest_atom_whose_bonding_differs_from_the_bulks_angstrom": 3.9, "k_mesh": [4, 4, 1], "largest_force_eV_per_angstrom": 0.106, "relaxation_settled": true, "thickest_mixed_layer_angstrom": 1.9, "contact_atoms": 77, "contact_atoms_over_3.6_angstrom_from_the_semiconductors": 40, "structure_from_the_learned_potential": {"lattice_angstrom": [[-1.923, 9.993, 0.0], [-7.693, -6.662, 0.0], [-3.837, -2.964, 35.076]], "species": ["Sc", "Sc", "Sc", "Sc", "Ir", "Ir", "Ir", "Ir", "Sc", "Sc", "Sc", "Sc", "Ir", "Ir", "Si", "Si", "Si", "Si", "Ir", "Ir", "Ir", "Ir", "Si", "Ir", "Si", "Ir", "Si", "Sc", "Si", "Si", "Si", "Si", "Si", "Si", "Si", "Si", "Si", "Si", "Si", "Si", "Si", "Si", "Si", "Si", "Si", "Si", "Si", "Si", "Si", "Si", "Si", "Si", "Si", "Si", "Si", "Si", "Si", "Si", "Si", "Si", "Si", "Si", "Si", "Si", "Si", "Si", "Si", "Si", "Si", "Si", "Si", "Si", "Si", "Si", "Si", "Si", "Si", "Si", "Si", "Si", "Si", "Si", "Si", "Si", "Si", "Si", "Si", "Si", "Si", "Si", "Si", "Si", "Si", "Si", "Si", "Si", "Si", "Si", "Si", "Si", "Si", "Si", "Si", "Si", "Si", "Si", "Si", "Si", "Si", "Si", "Si", "Si", "Si", "Si", "Si", "Ir", "Ir", "Ir", "Ir", "Ir", "Ir", "Ir", "Si", "Si", "Ir", "Si", "Si", "Sc", "Sc", "Sc", "Sc", "Ir", "Ir", "Ir", "Ir", "Sc", "Sc", "Sc", "Sc", "Ir", "Ir", "Ir", "Ir", "Ir", "Ir", "Ir", "Ir", "Ir", "Ir", "Ir", "Ir", "Sc", "Sc", "Sc", "Sc", "Ir", "Ir", "Ir", "Ir", "Sc", "Sc", "Sc", "Sc", "Ir", "Ir", "Ir", "Ir", "Ir", "Ir", "Ir", "Ir", "Ir", "Ir", "Ir", "Ir"], "cartesian_positions_angstrom": [[-8.239, 4.014, -14.278], [-7.353, -0.854, -13.977], [-3.454, 2.401, -13.821], [-4.363, 7.44, -13.832], [-5.453, -2.925, -13.261], [-6.375, 1.884, -13.25], [-2.536, 5.295, -13.192], [-1.238, 0.25, -13.135], [-5.45, 4.668, -13.028], [-8.122, -3.821, -12.968], [-4.486, -0.323, -12.941], [-9.221, 1.392, -12.751], [-7.925, 3.586, -11.781], [-2.693, 1.654, -11.281], [-4.018, -2.778, -11.393], [-6.648, -1.961, -11.301], [-3.149, 3.977, -11.207], [-1.299, 5.771, -11.114], [-2.602, -1.009, -11.164], [-6.854, 0.318, -11.004], [-5.344, 2.76, -10.886], [-3.777, 6.297, -10.871], [-0.374, 0.963, -10.698], [-5.833, -4.004, -10.532], [-4.48, 0.423, -10.332], [-0.883, 3.51, -10.349], [-5.632, 4.97, -10.244], [-7.844, 2.423, -9.572], [-7.548, -0.067, -8.538], [-3.825, 6.687, -8.503], [-5.577, 3.302, -8.327], [-0.194, 0.113, -8.256], [-5.754, -3.374, -8.29], [-1.961, 3.377, -8.252], [-3.897, -0.031, -8.135], [-7.674, -2.226, -7.513], [-1.905, 7.76, -7.576], [-7.702, 4.417, -7.47], [-3.812, -2.277, -7.472], [-3.808, 4.562, -7.436], [-5.801, 1.107, -7.415], [-2.044, 1.191, -7.403], [-7.693, -2.221, -5.104], [-1.923, 7.773, -5.104], [-5.77, 1.11, -5.104], [-7.693, 4.442, -5.104], [-1.923, 1.11, -5.104], [-3.846, 4.442, -5.104], [-3.846, -2.221, -5.104], [-5.77, -1.11, -4.318], [-7.693, 2.221, -4.318], [-3.846, 2.221, -4.318], [-5.77, 5.552, -4.318], [-7.693, -4.442, -4.318], [-1.923, 5.552, -4.318], [-1.923, -1.11, -4.318], [-5.77, -1.11, -1.963], [-7.693, 2.221, -1.963], [-3.846, 2.221, -1.963], [-5.77, 5.552, -1.963], [-7.693, -4.442, -1.963], [-1.923, 5.552, -1.963], [-1.923, -1.11, -1.963], [-3.846, 0.0, -1.178], [-5.77, 3.331, -1.178], [-1.923, 3.331, -1.178], [-3.846, 6.662, -1.178], [-5.77, -3.331, -1.178], [-7.693, 0.0, -1.178], [-1.923, 9.993, -1.178], [-3.846, 0.0, 1.178], [-5.77, 3.331, 1.178], [-1.923, 3.331, 1.178], [-3.846, 6.662, 1.178], [-5.77, -3.331, 1.178], [-7.693, 0.0, 1.178], [-1.923, 9.993, 1.178], [-1.923, 1.11, 1.963], [-3.846, 4.442, 1.963], [-7.693, -2.221, 1.963], [-1.923, 7.773, 1.963], [-3.846, -2.221, 1.963], [-5.77, 1.11, 1.963], [-7.693, 4.442, 1.963], [-1.923, 1.11, 4.318], [-3.846, 4.442, 4.318], [-7.693, -2.221, 4.318], [-1.923, 7.773, 4.318], [-3.846, -2.221, 4.318], [-5.77, 1.11, 4.318], [-7.693, 4.442, 4.318], [-7.693, -4.442, 5.104], [-1.923, 5.552, 5.104], [-5.77, -1.11, 5.104], [-7.693, 2.221, 5.104], [-1.923, -1.11, 5.104], [-3.846, 2.221, 5.104], [-5.77, 5.552, 5.104], [-3.816, 2.216, 7.388], [-1.867, -1.063, 7.446], [-1.913, 5.618, 7.428], [-7.741, 2.182, 7.514], [-7.663, -4.443, 7.482], [-5.748, 5.538, 7.555], [-5.858, -1.184, 7.482], [-3.884, -0.023, 7.961], [-2.029, 3.456, 8.308], [-3.765, 6.758, 8.33], [-5.728, 3.142, 8.36], [-7.676, -6.629, 8.417], [-7.747, -0.03, 8.466], [-5.765, -3.387, 8.482], [-4.465, 4.765, 9.808], [-4.375, 0.365, 10.145], [-0.589, 2.666, 10.107], [-5.808, -1.273, 10.983], [-8.555, -0.511, 10.67], [-3.616, 6.696, 10.716], [-7.663, -6.168, 10.744], [-2.453, 4.026, 10.761], [-5.16, 2.712, 10.775], [-5.971, -3.922, 10.844], [-7.269, 3.721, 11.064], [-6.719, 0.94, 11.097], [-2.573, 1.368, 11.172], [-1.807, -0.888, 11.165], [-3.938, -2.642, 11.218], [-1.452, 8.273, 12.556], [-5.209, 5.008, 12.664], [-8.06, -3.169, 12.687], [-4.268, -0.004, 12.84], [-7.298, -0.338, 13.066], [-3.422, 2.973, 13.079], [-2.442, -2.184, 13.11], [-8.183, 4.484, 13.097], [-2.38, 5.572, 13.723], [-1.349, 0.62, 13.708], [-5.24, -2.812, 13.768], [-6.19, 2.289, 13.77], [-8.532, 3.016, 15.236], [-4.752, 6.427, 15.334], [-7.522, -1.972, 15.112], [-3.753, 1.447, 15.265], [-6.595, 4.693, 15.131], [-2.844, 8.143, 15.178], [-5.749, -0.145, 15.19], [-1.777, 3.059, 15.141], [-7.082, -4.491, 15.481], [-3.363, -1.088, 15.397], [-8.21, 0.457, 15.466], [-4.165, 3.939, 15.461], [-5.283, -2.759, 16.933], [-1.412, 0.614, 16.872], [-6.258, 2.244, 16.906], [-2.351, 5.549, 16.936], [-1.527, 8.45, 17.461], [-5.404, 5.073, 17.461], [-0.408, 3.497, 17.455], [-4.447, 0.114, 17.45], [-8.199, 4.452, 18.034], [-4.327, 7.807, 17.839], [-7.216, -0.532, 18.041], [-3.374, 2.794, 17.951], [-2.022, 6.938, 19.504], [-5.75, 3.46, 19.475], [-0.996, 1.966, 19.447], [-4.758, -1.519, 19.448], [-7.714, 1.882, 19.585], [-3.907, 5.236, 19.565], [-6.772, -2.996, 19.856], [-2.9, 0.316, 19.501], [-2.397, 9.496, 19.752], [-6.377, 5.926, 19.766], [-1.487, 4.469, 19.691], [-5.351, 0.954, 19.875]]}, "structure_relaxed_in_r2scan": {"lattice_angstrom": [[-1.923, 9.993, 0.0], [-7.693, -6.662, 0.0], [-3.887, -3.001, 35.132]], "species": ["Sc", "Sc", "Sc", "Sc", "Ir", "Ir", "Ir", "Ir", "Sc", "Sc", "Sc", "Sc", "Ir", "Ir", "Si", "Si", "Si", "Si", "Ir", "Ir", "Ir", "Ir", "Si", "Ir", "Si", "Ir", "Si", "Sc", "Si", "Si", "Si", "Si", "Si", "Si", "Si", "Si", "Si", "Si", "Si", "Si", "Si", "Si", "Si", "Si", "Si", "Si", "Si", "Si", "Si", "Si", "Si", "Si", "Si", "Si", "Si", "Si", "Si", "Si", "Si", "Si", "Si", "Si", "Si", "Si", "Si", "Si", "Si", "Si", "Si", "Si", "Si", "Si", "Si", "Si", "Si", "Si", "Si", "Si", "Si", "Si", "Si", "Si", "Si", "Si", "Si", "Si", "Si", "Si", "Si", "Si", "Si", "Si", "Si", "Si", "Si", "Si", "Si", "Si", "Si", "Si", "Si", "Si", "Si", "Si", "Si", "Si", "Si", "Si", "Si", "Si", "Si", "Si", "Si", "Si", "Si", "Ir", "Ir", "Ir", "Ir", "Ir", "Ir", "Ir", "Si", "Si", "Ir", "Si", "Si", "Sc", "Sc", "Sc", "Sc", "Ir", "Ir", "Ir", "Ir", "Sc", "Sc", "Sc", "Sc", "Ir", "Ir", "Ir", "Ir", "Ir", "Ir", "Ir", "Ir", "Ir", "Ir", "Ir", "Ir", "Sc", "Sc", "Sc", "Sc", "Ir", "Ir", "Ir", "Ir", "Sc", "Sc", "Sc", "Sc", "Ir", "Ir", "Ir", "Ir", "Ir", "Ir", "Ir", "Ir", "Ir", "Ir", "Ir", "Ir"], "cartesian_positions_angstrom": [[-8.205, 4.019, -14.226], [-7.348, -0.853, -13.996], [-3.391, 2.382, -13.82], [-4.339, 7.451, -13.792], [-5.454, -2.925, -13.294], [-6.333, 1.922, -13.276], [-2.523, 5.261, -13.168], [-1.28, 0.238, -13.13], [-5.411, 4.678, -13.026], [-8.083, -3.856, -12.935], [-4.508, -0.304, -12.936], [-9.183, 1.417, -12.729], [-7.873, 3.556, -11.712], [-2.652, 1.695, -11.263], [-4.062, -2.765, -11.383], [-6.634, -1.925, -11.342], [-3.21, 4.016, -11.177], [-1.374, 5.887, -11.056], [-2.67, -0.965, -11.182], [-6.884, 0.34, -11.01], [-5.328, 2.783, -10.867], [-3.807, 6.339, -10.877], [-0.365, 0.904, -10.716], [-5.879, -3.989, -10.564], [-4.491, 0.467, -10.321], [-0.956, 3.639, -10.406], [-5.675, 4.998, -10.271], [-7.868, 2.404, -9.503], [-7.548, -0.063, -8.526], [-3.814, 6.687, -8.489], [-5.584, 3.318, -8.325], [-0.21, 0.123, -8.234], [-5.773, -3.388, -8.304], [-1.93, 3.366, -8.277], [-3.914, -0.055, -8.13], [-7.661, -2.212, -7.498], [-1.915, 7.76, -7.56], [-7.698, 4.425, -7.453], [-3.822, -2.308, -7.479], [-3.785, 4.549, -7.442], [-5.801, 1.114, -7.41], [-2.069, 1.194, -7.407], [-7.693, -2.221, -5.104], [-1.923, 7.773, -5.104], [-5.77, 1.11, -5.104], [-7.693, 4.442, -5.104], [-1.923, 1.11, -5.104], [-3.846, 4.442, -5.104], [-3.846, -2.221, -5.104], [-5.77, -1.11, -4.318], [-7.693, 2.221, -4.318], [-3.846, 2.221, -4.318], [-5.77, 5.552, -4.318], [-7.693, -4.442, -4.318], [-1.923, 5.552, -4.318], [-1.923, -1.11, -4.318], [-5.77, -1.11, -1.963], [-7.693, 2.221, -1.963], [-3.846, 2.221, -1.963], [-5.77, 5.552, -1.963], [-7.693, -4.442, -1.963], [-1.923, 5.552, -1.963], [-1.923, -1.11, -1.963], [-3.846, 0.0, -1.178], [-5.77, 3.331, -1.178], [-1.923, 3.331, -1.178], [-3.846, 6.662, -1.178], [-5.77, -3.331, -1.178], [-7.693, 0.0, -1.178], [-1.923, 9.993, -1.178], [-3.846, 0.0, 1.178], [-5.77, 3.331, 1.178], [-1.923, 3.331, 1.178], [-3.846, 6.662, 1.178], [-5.77, -3.331, 1.178], [-7.693, 0.0, 1.178], [-1.923, 9.993, 1.178], [-1.923, 1.11, 1.963], [-3.846, 4.442, 1.963], [-7.693, -2.221, 1.963], [-1.923, 7.773, 1.963], [-3.846, -2.221, 1.963], [-5.77, 1.11, 1.963], [-7.693, 4.442, 1.963], [-1.923, 1.11, 4.318], [-3.846, 4.442, 4.318], [-7.693, -2.221, 4.318], [-1.923, 7.773, 4.318], [-3.846, -2.221, 4.318], [-5.77, 1.11, 4.318], [-7.693, 4.442, 4.318], [-7.693, -4.442, 5.104], [-1.923, 5.552, 5.104], [-5.77, -1.11, 5.104], [-7.693, 2.221, 5.104], [-1.923, -1.11, 5.104], [-3.846, 2.221, 5.104], [-5.77, 5.552, 5.104], [-3.801, 2.236, 7.387], [-1.856, -1.064, 7.447], [-1.912, 5.62, 7.439], [-7.724, 2.22, 7.514], [-7.646, -4.435, 7.461], [-5.728, 5.548, 7.526], [-5.844, -1.175, 7.481], [-3.864, -0.01, 7.97], [-2.01, 3.465, 8.33], [-3.787, 6.752, 8.316], [-5.702, 3.184, 8.35], [-7.68, -6.62, 8.403], [-7.716, 0.002, 8.439], [-5.76, -3.379, 8.46], [-4.392, 4.739, 9.848], [-4.418, 0.38, 10.157], [-0.579, 2.634, 10.107], [-5.815, -1.27, 10.992], [-8.545, -0.578, 10.577], [-3.654, 6.735, 10.711], [-7.708, -6.207, 10.743], [-2.435, 3.924, 10.822], [-5.226, 2.706, 10.766], [-5.971, -3.942, 10.812], [-7.315, 3.702, 11.082], [-6.775, 0.911, 11.065], [-2.586, 1.313, 11.18], [-1.862, -0.925, 11.145], [-3.963, -2.652, 11.236], [-1.479, 8.225, 12.461], [-5.201, 5.019, 12.653], [-8.002, -3.171, 12.675], [-4.258, 0.009, 12.865], [-7.305, -0.337, 13.074], [-3.487, 2.885, 13.115], [-2.468, -2.197, 13.147], [-8.224, 4.474, 13.114], [-2.351, 5.562, 13.703], [-1.318, 0.624, 13.688], [-5.227, -2.776, 13.801], [-6.202, 2.297, 13.756], [-8.537, 3.07, 15.303], [-4.712, 6.436, 15.419], [-7.547, -1.926, 15.222], [-3.721, 1.444, 15.362], [-6.579, 4.734, 15.091], [-2.815, 8.165, 15.123], [-5.727, -0.158, 15.147], [-1.759, 3.073, 15.066], [-7.061, -4.453, 15.509], [-3.342, -1.094, 15.454], [-8.195, 0.506, 15.466], [-4.168, 3.935, 15.466], [-5.256, -2.793, 16.99], [-1.396, 0.591, 16.865], [-6.261, 2.197, 16.902], [-2.328, 5.526, 16.928], [-1.5, 8.404, 17.497], [-5.406, 5.008, 17.498], [-0.435, 3.443, 17.489], [-4.483, 0.056, 17.489], [-8.203, 4.417, 18.096], [-4.285, 7.786, 17.914], [-7.221, -0.565, 18.089], [-3.397, 2.756, 17.977], [-1.987, 6.909, 19.557], [-5.746, 3.425, 19.524], [-1.042, 1.916, 19.464], [-4.77, -1.57, 19.508], [-7.699, 1.879, 19.597], [-3.953, 5.296, 19.59], [-6.826, -3.004, 19.842], [-2.909, 0.254, 19.522], [-2.39, 9.456, 19.834], [-6.417, 5.867, 19.876], [-1.581, 4.392, 19.751], [-5.352, 0.913, 19.957]]}}, {"contact_face": "(111)", "contact_strains_percent": [-2.2, -2.2], "area_angstrom2": 89.7, "formula": "Ir54Sc33Si107", "electron_barrier_eV": 0.58, "hole_barrier_eV": 0.53, "interface_energy_J_per_m2": 0.15, "rough_electron_barriers_at_the_semiconductors_upper_and_lower_faces_from_the_field_in_its_middle_eV": [0.99, 0.18], "k_mesh": [4, 4, 1], "largest_force_eV_per_angstrom": 0.09, "relaxation_settled": true, "thickest_mixed_layer_angstrom": 1.3, "contact_atoms": 87, "contact_atoms_over_3.6_angstrom_from_the_semiconductors": 60, "structure_from_the_learned_potential": {"lattice_angstrom": [[-1.923, 9.993, 0.0], [-7.693, -6.662, 0.0], [-3.458, -2.289, 38.547]], "species": ["Ir", "Ir", "Ir", "Ir", "Ir", "Ir", "Ir", "Ir", "Ir", "Ir", "Ir", "Ir", "Sc", "Sc", "Sc", "Sc", "Ir", "Ir", "Ir", "Sc", "Sc", "Sc", "Ir", "Sc", "Si", "Si", "Si", "Si", "Si", "Si", "Si", "Si", "Si", "Si", "Si", "Si", "Sc", "Si", "Si", "Si", "Si", "Si", "Si", "Si", "Si", "Si", "Si", "Si", "Si", "Si", "Si", "Si", "Si", "Si", "Si", "Si", "Si", "Si", "Si", "Si", "Si", "Si", "Si", "Si", "Si", "Si", "Si", "Si", "Si", "Si", "Si", "Si", "Si", "Si", "Si", "Si", "Si", "Si", "Si", "Si", "Si", "Si", "Si", "Si", "Si", "Si", "Si", "Si", "Si", "Si", "Si", "Si", "Si", "Si", "Si", "Si", "Si", "Si", "Si", "Si", "Si", "Si", "Si", "Si", "Si", "Si", "Si", "Si", "Si", "Si", "Si", "Si", "Si", "Si", "Si", "Si", "Si", "Si", "Si", "Si", "Si", "Si", "Ir", "Ir", "Si", "Si", "Si", "Si", "Si", "Si", "Si", "Si", "Si", "Si", "Sc", "Sc", "Ir", "Sc", "Sc", "Ir", "Ir", "Ir", "Sc", "Sc", "Sc", "Sc", "Ir", "Ir", "Ir", "Ir", "Ir", "Ir", "Ir", "Ir", "Ir", "Ir", "Ir", "Ir", "Sc", "Sc", "Sc", "Sc", "Ir", "Ir", "Ir", "Ir", "Sc", "Sc", "Sc", "Sc", "Ir", "Ir", "Ir", "Ir", "Ir", "Ir", "Ir", "Ir", "Ir", "Ir", "Ir", "Ir", "Sc", "Sc", "Sc", "Sc", "Ir", "Ir", "Ir", "Ir", "Sc", "Sc", "Sc", "Sc"], "cartesian_positions_angstrom": [[-3.942, 7.158, -15.028], [-7.804, 3.812, -14.833], [-2.982, 2.163, -14.71], [-6.106, -3.623, -14.995], [-6.809, -1.196, -14.948], [-7.118, 1.375, -15.003], [-1.496, 6.493, -14.959], [-3.286, 4.704, -14.924], [-2.285, -0.272, -14.763], [-5.342, 3.169, -14.979], [-4.345, -1.8, -14.75], [-0.511, 1.55, -14.668], [-5.79, 5.552, -13.549], [-1.019, 3.91, -13.471], [-1.956, 8.906, -13.481], [-4.814, 0.566, -13.476], [-3.084, 6.202, -12.682], [-5.808, -2.362, -12.605], [-6.618, 2.828, -12.622], [-7.713, -0.02, -12.673], [-3.874, 3.358, -12.374], [-6.726, -4.999, -12.353], [-1.931, 1.12, -12.277], [-3.011, -1.672, -12.333], [-7.446, -2.35, -10.957], [-2.366, 7.602, -10.964], [-2.005, 5.071, -10.935], [-5.843, 1.364, -10.957], [-8.139, 2.447, -10.878], [-3.645, 0.639, -10.703], [-4.846, -3.459, -10.739], [-1.53, 2.785, -10.632], [-4.413, 5.894, -10.687], [-0.733, -0.084, -10.637], [-6.143, 4.166, -10.675], [-8.061, 0.098, -10.06], [-5.611, -0.979, -9.76], [-5.809, 3.4, -8.394], [-3.843, 6.563, -8.395], [-0.058, -0.012, -8.333], [-1.868, 3.273, -8.318], [-5.626, -3.356, -8.336], [-3.698, 0.136, -8.274], [-7.68, -0.009, -7.845], [-3.831, 4.388, -7.497], [-5.702, 1.197, -7.484], [-7.716, 4.431, -7.494], [-3.749, -2.185, -7.495], [-7.62, -2.31, -7.467], [-2.005, 7.771, -7.454], [-1.835, 1.147, -7.38], [-7.693, -2.221, -5.104], [-1.923, 7.773, -5.104], [-5.77, 1.11, -5.104], [-7.693, 4.442, -5.104], [-1.923, 1.11, -5.104], [-3.846, 4.442, -5.104], [-3.846, -2.221, -5.104], [-5.77, -1.11, -4.318], [-7.693, 2.221, -4.318], [-3.846, 2.221, -4.318], [-5.77, 5.552, -4.318], [-7.693, -4.442, -4.318], [-1.923, 5.552, -4.318], [-1.923, -1.11, -4.318], [-5.77, -1.11, -1.963], [-7.693, 2.221, -1.963], [-3.846, 2.221, -1.963], [-5.77, 5.552, -1.963], [-7.693, -4.442, -1.963], [-1.923, 5.552, -1.963], [-1.923, -1.11, -1.963], [-3.846, 0.0, -1.178], [-5.77, 3.331, -1.178], [-1.923, 3.331, -1.178], [-3.846, 6.662, -1.178], [-5.77, -3.331, -1.178], [-7.693, 0.0, -1.178], [-1.923, 9.993, -1.178], [-3.846, 0.0, 1.178], [-5.77, 3.331, 1.178], [-1.923, 3.331, 1.178], [-3.846, 6.662, 1.178], [-5.77, -3.331, 1.178], [-7.693, 0.0, 1.178], [-1.923, 9.993, 1.178], [-1.923, 1.11, 1.963], [-3.846, 4.442, 1.963], [-7.693, -2.221, 1.963], [-1.923, 7.773, 1.963], [-3.846, -2.221, 1.963], [-5.77, 1.11, 1.963], [-7.693, 4.442, 1.963], [-1.923, 1.11, 4.318], [-3.846, 4.442, 4.318], [-7.693, -2.221, 4.318], [-1.923, 7.773, 4.318], [-3.846, -2.221, 4.318], [-5.77, 1.11, 4.318], [-7.693, 4.442, 4.318], [-7.693, -4.442, 5.104], [-1.923, 5.552, 5.104], [-5.77, -1.11, 5.104], [-7.693, 2.221, 5.104], [-1.923, -1.11, 5.104], [-3.846, 2.221, 5.104], [-5.77, 5.552, 5.104], [-5.747, -1.113, 7.396], [-9.601, 3.356, 7.812], [-7.71, -4.342, 7.47], [-3.924, 2.199, 7.528], [-1.917, 5.536, 7.548], [-5.72, 5.567, 7.574], [-7.654, 2.145, 7.421], [-1.978, -1.092, 7.424], [-5.748, -3.266, 8.27], [-3.895, -0.052, 8.3], [-7.599, -0.068, 8.319], [-2.017, 3.299, 8.384], [-3.771, 6.78, 8.422], [-5.863, 3.301, 8.409], [-9.286, 3.238, 10.034], [-3.446, 8.052, 10.506], [-6.91, 2.64, 10.54], [-5.917, -2.914, 10.623], [-3.746, -0.869, 10.573], [-6.701, 0.165, 10.594], [-2.573, 3.41, 10.755], [-3.213, 5.759, 11.026], [-4.939, 4.002, 11.011], [-7.758, -4.417, 10.986], [-1.893, 0.509, 11.065], [-8.817, 1.005, 11.104], [-7.406, 4.839, 11.234], [-5.427, 6.593, 12.478], [-4.468, 1.572, 12.306], [-5.497, -1.189, 12.233], [-8.368, -1.683, 12.432], [-9.243, 3.274, 12.793], [-1.649, 2.242, 12.7], [-2.5, 7.068, 12.954], [-6.278, 3.825, 13.014], [-2.557, -0.643, 13.564], [-7.321, 1.076, 13.556], [-6.416, -3.93, 13.62], [-3.532, 4.36, 13.686], [-4.48, -2.241, 14.808], [-5.366, 2.751, 15.238], [-1.551, 6.164, 15.216], [-4.969, 0.257, 14.656], [-0.543, 1.183, 15.092], [-1.192, 3.633, 14.979], [-2.205, 8.61, 15.109], [-7.808, 3.42, 15.164], [-5.992, 5.219, 15.162], [-4.005, 6.798, 15.098], [-6.879, -1.431, 14.766], [-2.987, 1.812, 15.023], [-3.472, 4.381, 16.705], [-7.29, 1.003, 16.69], [-2.524, -0.658, 16.691], [-6.364, -3.972, 16.716], [-9.333, 3.317, 17.28], [-5.577, 6.786, 17.172], [-8.072, -1.76, 17.116], [-4.436, 1.304, 17.121], [-1.533, 2.119, 17.713], [-5.388, -1.207, 17.787], [-2.486, 7.138, 17.777], [-6.333, 3.762, 17.769], [-8.164, 2.027, 19.227], [-4.493, 5.381, 19.144], [-7.398, -3.028, 19.257], [-3.315, 0.425, 19.3], [-6.684, -5.448, 19.516], [-2.859, -2.091, 19.4], [-7.656, -0.456, 19.38], [-3.835, 2.918, 19.184], [-0.934, -0.431, 19.609], [-4.898, -3.618, 19.47], [-2.008, 4.739, 19.278], [-5.736, 1.277, 19.443], [-1.526, 2.123, 20.921], [-5.362, -1.198, 21.018], [-2.457, 7.112, 20.943], [-6.306, 3.77, 20.926], [-7.205, 0.923, 21.541], [-3.473, 4.332, 21.415], [-6.417, -3.783, 21.567], [-2.663, -0.696, 21.586], [-9.201, 3.248, 22.001], [-5.389, 6.571, 21.989], [-8.273, -1.748, 21.974], [-4.398, 1.576, 21.991]]}, "structure_relaxed_in_r2scan": {"lattice_angstrom": [[-1.923, 9.993, 0.0], [-7.693, -6.662, 0.0], [-3.415, -2.243, 38.604]], "species": ["Ir", "Ir", "Ir", "Ir", "Ir", "Ir", "Ir", "Ir", "Ir", "Ir", "Ir", "Ir", "Sc", "Sc", "Sc", "Sc", "Ir", "Ir", "Ir", "Sc", "Sc", "Sc", "Ir", "Sc", "Si", "Si", "Si", "Si", "Si", "Si", "Si", "Si", "Si", "Si", "Si", "Si", "Sc", "Si", "Si", "Si", "Si", "Si", "Si", "Si", "Si", "Si", "Si", "Si", "Si", "Si", "Si", "Si", "Si", "Si", "Si", "Si", "Si", "Si", "Si", "Si", "Si", "Si", "Si", "Si", "Si", "Si", "Si", "Si", "Si", "Si", "Si", "Si", "Si", "Si", "Si", "Si", "Si", "Si", "Si", "Si", "Si", "Si", "Si", "Si", "Si", "Si", "Si", "Si", "Si", "Si", "Si", "Si", "Si", "Si", "Si", "Si", "Si", "Si", "Si", "Si", "Si", "Si", "Si", "Si", "Si", "Si", "Si", "Si", "Si", "Si", "Si", "Si", "Si", "Si", "Si", "Si", "Si", "Si", "Si", "Si", "Si", "Si", "Ir", "Ir", "Si", "Si", "Si", "Si", "Si", "Si", "Si", "Si", "Si", "Si", "Sc", "Sc", "Ir", "Sc", "Sc", "Ir", "Ir", "Ir", "Sc", "Sc", "Sc", "Sc", "Ir", "Ir", "Ir", "Ir", "Ir", "Ir", "Ir", "Ir", "Ir", "Ir", "Ir", "Ir", "Sc", "Sc", "Sc", "Sc", "Ir", "Ir", "Ir", "Ir", "Sc", "Sc", "Sc", "Sc", "Ir", "Ir", "Ir", "Ir", "Ir", "Ir", "Ir", "Ir", "Ir", "Ir", "Ir", "Ir", "Sc", "Sc", "Sc", "Sc", "Ir", "Ir", "Ir", "Ir", "Sc", "Sc", "Sc", "Sc"], "cartesian_positions_angstrom": [[-3.918, 7.188, -15.027], [-7.815, 3.884, -14.818], [-3.003, 2.186, -14.674], [-6.115, -3.567, -15.059], [-6.741, -1.124, -14.978], [-7.171, 1.433, -15.103], [-1.469, 6.474, -14.937], [-3.317, 4.719, -14.995], [-2.284, -0.226, -14.859], [-5.34, 3.198, -14.942], [-4.293, -1.804, -14.661], [-0.517, 1.598, -14.668], [-5.793, 5.565, -13.547], [-1.038, 3.923, -13.458], [-1.988, 8.946, -13.476], [-4.807, 0.573, -13.435], [-3.068, 6.194, -12.7], [-5.866, -2.341, -12.609], [-6.658, 2.779, -12.667], [-7.742, 0.01, -12.694], [-3.892, 3.366, -12.324], [-6.73, -4.99, -12.345], [-1.936, 1.106, -12.208], [-2.999, -1.674, -12.288], [-7.473, -2.324, -10.928], [-2.379, 7.611, -10.967], [-2.021, 5.061, -10.936], [-5.9, 1.36, -10.929], [-8.156, 2.436, -10.894], [-3.69, 0.617, -10.679], [-4.833, -3.433, -10.774], [-1.541, 2.79, -10.612], [-4.439, 5.866, -10.711], [-0.73, -0.091, -10.596], [-6.194, 4.182, -10.729], [-8.065, 0.071, -10.085], [-5.639, -1.002, -9.709], [-5.807, 3.364, -8.453], [-3.824, 6.578, -8.442], [-0.06, 0.001, -8.31], [-1.884, 3.266, -8.311], [-5.65, -3.382, -8.353], [-3.688, 0.123, -8.263], [-7.672, -0.016, -7.853], [-3.848, 4.399, -7.518], [-5.694, 1.192, -7.477], [-7.694, 4.409, -7.503], [-3.752, -2.21, -7.514], [-7.629, -2.326, -7.465], [-2.001, 7.777, -7.453], [-1.839, 1.15, -7.366], [-7.693, -2.221, -5.104], [-1.923, 7.773, -5.104], [-5.77, 1.11, -5.104], [-7.693, 4.442, -5.104], [-1.923, 1.11, -5.104], [-3.846, 4.442, -5.104], [-3.846, -2.221, -5.104], [-5.77, -1.11, -4.318], [-7.693, 2.221, -4.318], [-3.846, 2.221, -4.318], [-5.77, 5.552, -4.318], [-7.693, -4.442, -4.318], [-1.923, 5.552, -4.318], [-1.923, -1.11, -4.318], [-5.77, -1.11, -1.963], [-7.693, 2.221, -1.963], [-3.846, 2.221, -1.963], [-5.77, 5.552, -1.963], [-7.693, -4.442, -1.963], [-1.923, 5.552, -1.963], [-1.923, -1.11, -1.963], [-3.846, 0.0, -1.178], [-5.77, 3.331, -1.178], [-1.923, 3.331, -1.178], [-3.846, 6.662, -1.178], [-5.77, -3.331, -1.178], [-7.693, 0.0, -1.178], [-1.923, 9.993, -1.178], [-3.846, 0.0, 1.178], [-5.77, 3.331, 1.178], [-1.923, 3.331, 1.178], [-3.846, 6.662, 1.178], [-5.77, -3.331, 1.178], [-7.693, 0.0, 1.178], [-1.923, 9.993, 1.178], [-1.923, 1.11, 1.963], [-3.846, 4.442, 1.963], [-7.693, -2.221, 1.963], [-1.923, 7.773, 1.963], [-3.846, -2.221, 1.963], [-5.77, 1.11, 1.963], [-7.693, 4.442, 1.963], [-1.923, 1.11, 4.318], [-3.846, 4.442, 4.318], [-7.693, -2.221, 4.318], [-1.923, 7.773, 4.318], [-3.846, -2.221, 4.318], [-5.77, 1.11, 4.318], [-7.693, 4.442, 4.318], [-7.693, -4.442, 5.104], [-1.923, 5.552, 5.104], [-5.77, -1.11, 5.104], [-7.693, 2.221, 5.104], [-1.923, -1.11, 5.104], [-3.846, 2.221, 5.104], [-5.77, 5.552, 5.104], [-5.756, -1.122, 7.38], [-9.599, 3.35, 7.814], [-7.71, -4.347, 7.462], [-3.95, 2.205, 7.538], [-1.941, 5.533, 7.566], [-5.719, 5.543, 7.601], [-7.654, 2.131, 7.399], [-1.981, -1.097, 7.411], [-5.748, -3.269, 8.255], [-3.901, -0.047, 8.28], [-7.614, -0.082, 8.3], [-2.019, 3.282, 8.388], [-3.789, 6.795, 8.444], [-5.895, 3.268, 8.443], [-9.272, 3.225, 10.03], [-3.465, 8.025, 10.574], [-6.888, 2.644, 10.666], [-5.966, -2.924, 10.606], [-3.739, -0.84, 10.538], [-6.728, 0.178, 10.559], [-2.568, 3.434, 10.784], [-3.244, 5.736, 11.051], [-4.919, 4.01, 11.037], [-7.762, -4.459, 10.99], [-1.862, 0.427, 11.119], [-8.819, 1.005, 11.105], [-7.438, 4.842, 11.256], [-5.438, 6.609, 12.448], [-4.448, 1.566, 12.22], [-5.494, -1.194, 12.181], [-8.368, -1.678, 12.379], [-9.241, 3.262, 12.81], [-1.647, 2.204, 12.724], [-2.461, 7.064, 12.979], [-6.256, 3.899, 13.056], [-2.568, -0.657, 13.582], [-7.296, 1.091, 13.482], [-6.415, -3.928, 13.64], [-3.524, 4.356, 13.693], [-4.545, -2.223, 14.844], [-5.312, 2.789, 15.227], [-1.624, 6.129, 15.283], [-4.992, 0.271, 14.615], [-0.542, 1.172, 15.147], [-1.19, 3.627, 14.976], [-2.167, 8.582, 15.175], [-7.797, 3.411, 15.154], [-5.993, 5.239, 15.248], [-4.057, 6.843, 15.033], [-6.944, -1.406, 14.708], [-2.988, 1.766, 15.04], [-3.455, 4.391, 16.729], [-7.277, 1.003, 16.665], [-2.51, -0.648, 16.723], [-6.347, -3.954, 16.754], [-9.282, 3.31, 17.31], [-5.559, 6.846, 17.204], [-8.055, -1.749, 17.133], [-4.474, 1.302, 17.13], [-1.512, 2.127, 17.736], [-5.378, -1.196, 17.855], [-2.452, 7.145, 17.822], [-6.316, 3.772, 17.783], [-8.135, 2.034, 19.247], [-4.427, 5.414, 19.136], [-7.335, -3.01, 19.253], [-3.3, 0.438, 19.286], [-6.67, -5.433, 19.534], [-2.835, -2.074, 19.457], [-7.672, -0.434, 19.391], [-3.844, 2.925, 19.208], [-0.917, -0.407, 19.624], [-4.851, -3.637, 19.513], [-1.958, 4.701, 19.375], [-5.722, 1.288, 19.501], [-1.475, 2.149, 20.925], [-5.31, -1.176, 21.037], [-2.387, 7.144, 20.997], [-6.264, 3.807, 20.962], [-7.166, 0.906, 21.589], [-3.448, 4.341, 21.428], [-6.374, -3.777, 21.596], [-2.638, -0.634, 21.614], [-9.167, 3.3, 22.031], [-5.333, 6.617, 22.038], [-8.223, -1.726, 22.044], [-4.355, 1.632, 22.041]]}}], "notes_on_the_results": {"notes": ["at hole barriers under 0.25 eV the Fermi level is inside r²SCAN's own valence band, whose holes may hold the barrier up", "in 1 of its 2 cells the two crystals have mixed, so the interface isn't abrupt: the barrier there is that of the mixed layer found, and not of the contact's own crystal and face, and the interface energy includes the heat of that reaction, as far as this thin cell and short search let it go", "the search could add or remove atoms at the chemical potentials given, as if from a reservoir, and the interface energy includes what that gained; had the two crystals been their only source, with pure elements left over, the same cells would give 0.37 J/m², or less if those elements reacted in turn"]}, "run_times": ["structure search with the learned potential PET-MAD, 2 runs (175 to 194 atoms): 1,236 to 1,242 s each on 16 vCPUs (AMD EPYC).", "r²SCAN relaxation in our DFT code, 2 runs (175 to 194 atoms): 328 to 346 s each on 16 vCPUs (AMD EPYC, Intel Xeon).", "r²SCAN single point in our DFT code (175 atoms): 1,162 s on 16 vCPUs (AMD EPYC).", "r²SCAN single point in our DFT code (194 atoms): 190 s on 60 vCPUs (AMD EPYC)."]}